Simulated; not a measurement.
{"formula": "SrHfO3", "space_group": "R-3", "property": "lattice thermal conductivity", "of": {"temperature_K": 300}, "method": {"name": "the phonons' Boltzmann equation with three-phonon, four-phonon and isotope scattering, and wave-like tunnelling between branches, on forces from r²SCAN", "program": "The DFT code, phono3py 4.13 and FourPhonon 1.3, with our own scripts for the force constants", "known_error": "In our test of r²SCAN near 300 K on 44 crystals that are bonded in three dimensions, it lay typically 13% above single crystals' measured values and 50% above polycrystals', and one in ten was off by a factor of 2."}, "notes": ["The crystal is taken as perfectly ordered, and any mixing of its elements on one kind of site, as in a solid solution, would usually lower the conductivity, and greatly if their masses differ widely.", "The conductivity is a mean over directions, for the perfect lattice as it is at 0 K, whether or not that survives to this temperature.", "The force constants were fitted to the forces in 142 randomly displaced supercells, with Born charges found by perturbation theory with r²SCAN.", "The strongest bonds set the cubic forces' share, which says little of a loosely held atom.", "The carriers' medians are weighted by the heat that each mode carries, and that of the free path needn't be the product of the other two. These medians follow whichever modes still carry the heat, so more scattering can raise them.", "Branches are counted from the lowest at each wavevector.", "The phonons' mesh has 1,089 wavevectors, and a listed mode's share of the heat is that of all its equivalent wavevectors together. The modes nearest Γ also stand for the longer waves that the mesh misses, so their shares, and those of the lowest frequencies, depend on the mesh.", "Tunnelling between branches is in the conductivity, and is left out of the shares of the heat and of the medians.", "Wavevectors q are in the reciprocal axes of the conventional cell.", "The values leave out spin–orbit coupling.", "The remaining notes are on the crystal's structure and ground state.", "The gap in r²SCAN is typically 20 to 30% too narrow, by our tests."], "caution": "The crystal's structure or ground state is in some doubt; see the notes after the results.", "structure": {"cell": {"a": 5.648, "c": 16.065}, "sites": [["Sr", "6c", 0, 0, 0.134], ["Hf", "6c", 0, 0, 0.3456], ["O", "18f", 0.0153, 0.4059, 0.9264]], "relaxed_in": "r²SCAN", "starting_structure": "a calculated one from the Open Quantum Materials Database"}, "values": {"conductivity_W_per_m_K": 7.7, "conductivity_by_axis_W_per_m_K": {"a": 8.7, "b": 8.7, "c": 5.7}, "isotopically_pure_conductivity_W_per_m_K": 7.7, "conductivity_in_100_nm_grains_W_per_m_K": 4.4, "conductivity_by_axis_within_one_100_nm_grain_W_per_m_K": {"a": 4.9, "b": 4.9, "c": 3.2}, "frequency_below_which_heat_is_carried_in_100_nm_grains_cm-1": {"50%": 67, "90%": 164}, "percent_of_heat_by_the_lowest_three_branches_in_100_nm_grains": 68, "lattice_thermal_diffusivity_mm2_per_s": 3.4, "isochoric_heat_capacity_MJ_per_m3_K": 2.26, "heat_carriers": {"median_free_path_nm": 75, "median_speed_km_per_s": 2.8, "median_lifetime_ps": 21, "percent_of_heat_capacity_that_carries_half_the_heat": 0.59}, "frequency_below_which_heat_is_carried_cm-1": {"50%": 49, "90%": 132}, "percent_of_heat_by_frequency_cm-1": {"0 to 20": 7, "20 to 40": 33, "40 to 60": 20, "60 to 80": 18, "80 to 100": 6, "100 to 120": 4, "120 to 140": 3, "140 to 160": 3, "160 to 180": 2, "over 180": 4}, "percent_of_heat_by_branch": {"1": 23, "2": 28, "3": 31, "4": 3, "5": 2, "6": 3, "7 to 30": 10}, "modes_that_carry_the_most_heat": [{"branch": 3, "at": "q = (1/11, 0, 0)", "equivalent_wavevectors": 6, "frequency_cm-1": 36, "speed_km_per_s": 5.8, "lifetime_ps": 98, "percent_of_heat": 11.3}, {"branch": 2, "at": "q = (1/11, 0, 0)", "equivalent_wavevectors": 6, "frequency_cm-1": 20, "speed_km_per_s": 3.1, "lifetime_ps": 110, "percent_of_heat": 3.9}, {"branch": 1, "at": "q = (0, 1/11, 1/3)", "equivalent_wavevectors": 6, "frequency_cm-1": 25, "speed_km_per_s": 3.1, "lifetime_ps": 93, "percent_of_heat": 3.0}, {"branch": 2, "at": "q = (1/11, 0, 1/3)", "equivalent_wavevectors": 6, "frequency_cm-1": 27, "speed_km_per_s": 2.9, "lifetime_ps": 110, "percent_of_heat": 3.0}, {"branch": 3, "at": "q = (1/11, 1/11, 0)", "equivalent_wavevectors": 6, "frequency_cm-1": 62, "speed_km_per_s": 5.4, "lifetime_ps": 34, "percent_of_heat": 2.8}, {"branch": 3, "at": "q = (0, 0, 1/3)", "equivalent_wavevectors": 2, "frequency_cm-1": 32, "speed_km_per_s": 4.5, "lifetime_ps": 82, "percent_of_heat": 2.5}, {"branch": 2, "at": "q = (0, 1/11, 1/3)", "equivalent_wavevectors": 6, "frequency_cm-1": 28, "speed_km_per_s": 3.0, "lifetime_ps": 78, "percent_of_heat": 2.4}, {"branch": 3, "at": "q = (1/11, 0, 1/3)", "equivalent_wavevectors": 6, "frequency_cm-1": 48, "speed_km_per_s": 5.2, "lifetime_ps": 24, "percent_of_heat": 2.2}], "heat_capacity_weighted_anharmonic_linewidth_percent_of_frequency": 2.0, "cubic_forces_at_classical_thermal_displacements_percent_of_harmonic": 14, "four_phonon_percent_of_heat_carrying_phonons_scattering": 4, "tunnelling_percent_of_conductivity": 3}, "measured": ["Measured on SrHfO3 (perovskite): thermal conductivity 5.2 W/(m K) (polycrystal, 298 K, corrected to 100% theoretical density).", "Measured on SrHfO3 (orthorhombic perovskite, Pnma): thermal conductivity 4.54 W/(m K) (ceramic, 298 K, 91% dense, laser flash).", "Measured on SrHfO3 (perovskite, Pnma): thermal conductivity 5.2 W/(m K) (polycrystal, 298 K).", "Measured on SrHfO3 (Pnma): thermal conductivity 5.2 W/(m K) (at 300 K).", "Measured on SrHfO3 (orthorhombic perovskite, Pnma): thermal conductivity 5.2 W/(m K) (polycrystal, 298 K, corrected to full density).", "Measured on SrHfO3 (Pnma): thermal conductivity 5.125 W/(m K) (polycrystal, 300 K)."], "ground_state": {"method": "r²SCAN", "program": "dft", "energy_above_hull_meV_per_atom": 86, "magnetic_order": "none"}, "notes_on_the_results": {"notes": ["The conductivity would be 4% higher without four-phonon scattering, and unchanged in the relaxation-time approximation.", "Our own correction for the longest sound waves, which phono3py's mesh samples poorly, gives 14% of the conductivity.", "The grains' walls are taken to scatter every phonon. The conductivity in grains includes 0.27 W/(m K) of tunnelling, which was calculated again with the walls' scattering added to the modes' widths. The values by axis within one grain include tunnelling.", "Tunnelling isn't calculated again for the mean values without four-phonon scattering and with one isotope of each element, but is held at 0.27 W/(m K).", "By the fitted force constants, the lowest optical mode at Γ is 116 cm⁻¹, moving the atoms mostly along c, with 77% of its kinetic energy on Hf and 22% on Sr; and the lowest mode of the waves that double the cell, at q = (1/2, 0, 1/2), is 32 cm⁻¹, moving the atoms mostly perpendicular to c, with 41% of its kinetic energy on Sr, 35% on Hf and 24% on O. Under 40 cm⁻¹ the fit can be off by tens of cm⁻¹, and can hide a weak instability. A mode can be low because its atoms are heavy, so these shares needn't show which atom is held most loosely.", "A separate calculation of its harmonic spectrum, by frozen waves, found no imaginary mode at its own wavevectors.", "The remaining notes are on the crystal's structure and ground state.", "The crystal lies 86 meV per atom above another structure of this formula, one from the Materials Project in space group Pnma."]}, "run_times": {"this_property": ["Drawing of randomly displaced supercells: 1 s on 4 vCPUs (AMD EPYC).", "r²SCAN single point, 120 runs: from 16 s (30 atoms, 6 k-points) to 54 s (50 atoms, 6 k-points) on 4 vCPUs (Intel Xeon), summing to 63 min.", "r²SCAN single point, 26 runs: from 6 s (50 atoms, 2×2×2 k-mesh) to 28 s (50 atoms, 12 k-points) on 16 vCPUs, summing to 5.7 min.", "r²SCAN DFPT permittivity and Born charges with their ground state (10 atoms, 4×4×4 k-mesh, further k-points of its own for the field's response): 14 s on 16 vCPUs (Intel Xeon).", "phono3py and FourPhonon, phonon Boltzmann transport with three-phonon scattering and randomly sampled four-phonon processes, after a fit of force constants to given forces (10 atoms, 1,089 three-phonon q-points): 4.0 min on 16 vCPUs (AMD EPYC).", "Together these used 6.8 vCPU-hours."]}}